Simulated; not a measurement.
{"formula": "Na2HfSi2O7", "space_group": "P-1", "property": "spin–orbit splittings at the band edges", "method": {"name": "r²SCAN with spin–orbit coupling", "program": "dft", "known_error": "In our tests on 11 semiconductors with no atom heavier than tellurium, r²SCAN's split-off energies were typically 5% under the measured ones (in Carrier and Wei, arXiv:cond-mat/0403409), while its gaps are usually too narrow, and its spin splittings have had only one test against measurement (Sakano et al., arXiv:1205.3005)."}, "notes": ["The bands, and so the gap, were made self-consistent with spin–orbit coupling, with no atom moved.", "The crystal has an inversion, which with time reversal keeps every level twofold, so no band's spins are split.", "The remaining notes are on the crystal's structure and ground state.", "The gap in r²SCAN is typically 20 to 30% too narrow, by our tests."], "values": {"r²SCAN_gap_without_the_coupling_eV": 5.4, "r²SCAN_gap_with_the_coupling_eV": 5.4, "valence_top_at": "Γ", "conduction_bottom_at": "Γ", "valence_spin_splitting_meV": 0, "valence_spin_splitting_coefficient_α_eV_Å": 0, "conduction_spin_splitting_meV": 0, "conduction_spin_splitting_coefficient_α_eV_Å": 0}, "structure": {"cell": {"a": 5.43, "b": 6.558, "c": 8.839, "alpha": 70.98, "beta": 87.72, "gamma": 86.04}, "sites": [["Na", "2i", 0.2399, 0.3875, 0.1057], ["Na", "2i", 0.2604, 0.1539, 0.5072], ["Hf", "2i", 0.2783, 0.7925, 0.2725], ["Si", "2i", 0.1867, 0.5606, 0.6643], ["Si", "2i", 0.2737, 0.8516, 0.8549], ["O", "2i", 0.0363, 0.0092, 0.7863], ["O", "2i", 0.0978, 0.5062, 0.326], ["O", "2i", 0.2196, 0.6139, 0.8348], ["O", "2i", 0.2167, 0.7804, 0.5138], ["O", "2i", 0.3218, 0.7849, 0.0438], ["O", "2i", 0.3879, 0.3713, 0.6627], ["O", "2i", 0.4738, 0.0701, 0.2463]], "relaxed_in": "r²SCAN", "starting_structure": "a calculated one from the Materials Cloud three-dimensional crystals database, as copied in the data set Massive Atomic Diversity"}, "ground_state": {"method": "r²SCAN", "program": "dft", "energy_above_hull_meV_per_atom": 0, "magnetic_order": "none"}, "notes_on_the_results": {"notes": ["Without the coupling, neither edge is a threefold level that lies clear of the other bands, so no split-off energy is given."]}, "run_times": {"this_property": ["r²SCAN+SOC single point with band energies (24 atoms, 45 k-points, with a search for the band edges over many further k-points): 28 s on 16 vCPUs (AMD EPYC)."]}}